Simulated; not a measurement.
{"formula": "Rb3La3US8", "space_group": "R-3m", "property": "refractive index and optical absorption", "method": {"name": "r²SCAN+rVV10 by independent particles, moved to HSE06's gap, without excitons, local fields, phonons or spin–orbit coupling", "program": "dft", "known_error": "We have no test on magnets, and in our tests on 54 other crystals with direct gaps over 1.2 eV, it missed the refractive index measured below the gap by 3% on average."}, "notes": ["Spin–orbit coupling, which is left out, splits a partly filled f shell, and may change the gap and this spectrum markedly.", "The onsets share the error of HSE06's gap. We have no test on such magnets, and in our tests on four magnetic dioxides of actinides HSE06 missed the measured gap by 0.3 eV on average.", "Coordinates of k are in the reciprocal axes of the conventional cell.", "The remaining notes are on the crystal's structure and ground state.", "A partly filled 5f shell has several states in r²SCAN, and a calculation can end in one that is up to 0.1 eV per atom above the lowest, with another gap and another ranking of the magnetic orders.", "The ground state's moments on uranium are the spins alone, without the orbital moments that spin–orbit coupling brings. The real moments on uranium, and their order, may be quite different, or they may vanish.", "r²SCAN puts the filled 5f levels of uranium too high and the empty ones too low, so the real gap may be much wider than r²SCAN's.", "r²SCAN+rVV10 can choose the wrong magnetic order, or give one to a crystal that really has none."], "caution": "Some of these results are doubtful; see the notes after them.", "structure": {"cell": {"a": 8.477, "c": 23.007}, "sites": [["Rb", "9d", 0.5, 0, 0.5], ["La", "9e", 0.5, 0, 0], ["U", "3a", 0, 0, 0], ["S", "6c", 0, 0, 0.2666], ["S", "18h", 0.1578, 0.8422, 0.0633]], "relaxed_in": "r²SCAN+rVV10", "starting_structure": "a calculated one from the Alexandria database"}, "values": {"refractive_index_at_long_wavelengths": 2.01, "electronic_permittivity": 4.03, "refractive_index_at_589_nm": 2.08, "refractive_index_at_589_nm_by_polarisation": {"across c": 2.14, "along c": 1.95}, "birefringence_at_long_wavelengths": 0.15, "birefringence_at_589_nm": 0.188, "abbe_number": null, "onset_of_direct_absorption_at_1_per_μm_eV": 2.66, "onset_above_band_gap_eV": 0.04, "onset_of_direct_absorption_at_10_per_μm_eV": 4.78, "direct_absorption_at_589_nm_per_μm": 0, "efficiency_of_an_ideal_solar_cell_0.5_μm_thick_by_direct_absorption_percent": 6.8}, "ground_state": {"method": "r²SCAN+rVV10", "program": "dft", "energy_above_hull_meV_per_atom": 31, "magnetic_order": "ferromagnetic", "kind_of_order_is_decided_in_this_method": false}, "notes_on_the_results": {"notes": ["Every transition is moved up by 1.90 eV, which makes the least direct gap 2.62 eV, as in HSE06. That is also its band gap.", "The transition across r²SCAN+rVV10's least direct gap, at the zone-boundary point k = (0, 0.5, 1), is forbidden or nearly so: its Kane energy 2|p|²/m is under 0.01 eV. The first transition at that point whose mean Kane energy is 1 eV or more lies 2.70 eV higher.", "Some polarisation reaches 1 per μm at 2.64 eV, and at 4.21 eV all of them do, a spread of 1.57 eV. By axis, it is first reached at 2.65 eV across c and 4.20 eV along c. In between, the strongest absorption falls back to 0.37 per μm, at 3.10 eV.", "Up to 10 eV, the mean ε₂, smoothed by 0.1 eV, has peaks of 0.35 at 2.8 eV, 0.94 at 4.8 eV, 5.0 at 6.7 eV and 6.4 at 8.8 eV.", "The mean index rises by 0.0766 from 656 to 486 nm, for an Abbe number of 14.1, which doesn't count, since the crystal absorbs at or near those wavelengths.", "Sunlight (AM1.5G) offers 4.8 mA/cm² above the band gap of 2.62 eV, of which a film 500 nm thick on a mirror, with no reflection at its front, absorbs 3.2. With only the radiative loss of a perfect absorber with that gap, a film's efficiency would be 6.8%. That is as uncertain as the absorption near the edge.", "The shift exceeds the gap that it corrects, so the strength of the absorption near the edge is uncertain. Where that absorption is strong, the index is uncertain too, even at long wavelengths. In a magnet one shift for all transitions is crude, and those within an ion's own shell, which colour many such crystals, are missing. Its magnetic order, with its orbitals, has less symmetry than the given structure, and so adds to any difference between polarisations. Domains, or warmth, would average that part out. With uranium, spin–orbit coupling could lower the edge by anything from almost nothing to about 1.2 eV, and no value from this spectrum is corrected for that. If p, d or f levels of uranium form a band edge, spin–orbit coupling mixes them, which can brighten a weak or forbidden transition, though not one that parity forbids, and can shrink the spread between polarisations. r²SCAN+rVV10 misplaces the f levels of La and uranium, so the transitions from or to them are unreliable.", "The order of its spins splits polarisations that the given structure makes alike, so the spread of the onsets is unsure, and the birefringence may owe something to that order.", "The remaining notes are on the crystal's structure and ground state.", "The magnetic order is undecided, since an order that lay near or below parallel spins in rougher runs has no final run on this structure.", "A distortion to a lower symmetry shifts atoms by up to 0.01 Å, which is averaged out in the structure that is given."]}, "run_times": {"this_property": ["HSE06 single point with band energies, with its SCF unconverged, 2 runs (15 atoms, 16 k-points, bands at 4 k-points, spin-polarised): 74 s to 2.5 min each on 16 vCPUs (AMD EPYC).", "PBEsol+U single point, 2 runs (15 atoms, 6 k-points, spin-polarised): 13 s to 2.1 min each on 4 vCPUs (AMD EPYC).", "PBEsol+U search for the lowest filling of the orbitals (15 atoms, 6 k-points, spin-polarised, light settings): 2.8 min on 4 vCPUs (AMD EPYC).", "HSE06 single point with band energies (15 atoms, 16 k-points, bands at 4 k-points, spin-polarised): 17 min on 16 vCPUs (AMD EPYC).", "r²SCAN+rVV10 single point with independent-particle optics, 2 runs (15 atoms, 84 k-points, spin-polarised): 5.3 min (1 k-point for the optics, 73 empty bands) and 22 min (131 empty bands, k·p interpolation between the k-points) on 16 vCPUs (AMD EPYC).", "Together these used 13 vCPU-hours."]}}